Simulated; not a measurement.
{"formula": "Cs2Cd3Te4", "space_group": "Ibam", "property": "the gap and the moments in HISS, a hybrid with two range separations", "method": {"name": "a middle-range hybrid, starting from the crystal as relaxed in r²SCAN+rVV10", "program": "dft", "run_in": "HISS", "in_general": "HISS has exact exchange only at middle range (Lucero et al., 2012). Spin–orbit coupling and zero-point motion are left out. Allowing for those, in our tests it usually beat HSE06 in main-group semiconductors above 1.5 eV (tetrahedral ones mostly within 0.3), copper and silver halides, and wide-gap ionic crystals, though there it stays too narrow. Narrower gaps were too wide, and transition-metal oxides' by up to 3 eV. The DFT code gives the levels and the moments, and our own scripts find the band edges among them.", "caveats": ["Spin–orbit coupling, which is left out, may narrow this gap. In our tests on 257 tellurides, pooled over methods from PBE and r²SCAN to hybrids and G₀W₀, it took 0.2 eV off the gap in the median, and up to 0.6.", "The authors of HISS fitted its three parameters partly to the band gaps of a small set of solids, and this crystal may have been among them."]}, "notes": ["The DFT code calculated the crystal as relaxed in r²SCAN+rVV10, with no atom moved, in HISS, which has exact exchange only at middle range, on PBE: at most 36%, where two electrons are 0.8 Å apart, and none where they meet or are far apart."], "structure": {"cell": {"a": 6.716, "b": 13.124, "c": 15.493}, "sites": [["Cs", "8j", 0.2309, 0.3779, 0], ["Cd", "4a", 0, 0, 0.25], ["Cd", "8g", 0, 0.2719, 0.25], ["Te", "16k", 0.2267, 0.8699, 0.3595]], "relaxed_in": "r²SCAN+rVV10", "starting_structure": "a measured one from the Crystallography Open Database"}, "values": {"band_gap_by_HISS_in_eV": 2.79, "excess_of_the_least_direct_gap_over_the_band_gap_by_HISS_in_eV": 0}, "notes_on_the_results": {"notes": ["Band gap (HISS): 2.79 eV, direct, at Γ. Spin–orbit coupling, which is left out, may narrow this gap. In our tests on 257 tellurides, pooled over methods from PBE and r²SCAN to hybrids and G₀W₀, it took 0.2 eV off the gap in the median, and up to 0.6. r²SCAN+rVV10's own gap is 2.17 eV, and direct."]}, "run_times": {"this_calculation": ["HISS single point with band energies (18 atoms, 24 k-points, bands at 2 k-points): 3.4 min on 32 vCPUs (AMD EPYC)."]}}